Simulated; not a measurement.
{"material": "amorphous SiO₂/largely crystalline HfO₂ with an oxide layer of 75% Ga and 25% Pr", "family": "dipole layers between amorphous silica and largely crystalline hafnia", "design": {"dopant": "Ga", "codopant": "Pr", "share": 25}, "added_cations_1e14_per_cm2": {"Ga": 5.44, "Pr": 1.81}, "method": "Learned potentials made this structure. NEP89 quenched the two films, and PET-MAD relaxed them, and then, with every mass set to 25 u, melted the middle of the stack at 5000 K, held it at 3200 K for 4.5 ps, cooled it to 1400 K in 9 ps and then to 100 K, and relaxed it. r²SCAN in our DFT code at 500 eV (PAW, Γ point, dipole correction) then relaxed it for up to 12 steps, towards 0.12 eV/Å. Atoms tagged 0 stayed where the potentials put them, and those tagged 2 moved as one body. The undoped stacks' and crystalline oxides' values were calculated beforehand in our DFT code, with the same PAW files. A threshold shift is the vacuum step of a blank, which is the same stack with a layer of HfO₂, less this stack's. The learned potential is poor for open 4f shells, so it melted La in place of Pr, and only the DFT relaxation tells the two apart. There Pr is trivalent, with its 4f electrons held in the core, so their levels are left out of the gap.", "check_against_measurements": "This method missed its check: for six elements, differences between mean shifts were 0.32 V off, where 0.25 was allowed and predicting no change gives 0.44. That supports a large change's direction, and not its size. The other quantities are unchecked. No measured shift was compared for Ga. No measured shift was compared for Pr.", "limits": "There is no silicon channel, gate metal or fixed charge, and the layer was put at the interface by hand. The potentials have no explicit long-range electrostatics. PET-MAD's energies favour large dipoles more than r²SCAN's do, so it probably exaggerates differences between layers. The slab's free faces can set its gap. The melt's height is fixed by an assumed volume for each oxide, which the added thickness mostly repeats.", "note": "This is one small glass. Its step scatters from glass to glass by 0.6 to 1.2 V, depending on the layer, so only the mean of many is a prediction. A state's shares are as our DFT code divides it among the atoms, and another division would give other shares.", "caution": "Some of these results are doubtful; see the notes after them.", "zero_of_the_shifts": "The blank only adds HfO₂ to HfO₂, which should shift nothing, yet its vacuum step lies 0.26 ± 0.05 V from that of the stack with no layer, for an unknown cause. So the zero of these shifts is unsure by about that much, and those from the blank were mostly more negative than the measured ones. This layer's mean shift is negative from the blank and positive from the stack with no layer, so the calculation doesn't show which way it moves a threshold.", "threshold_shift_of_all_cells_V": {"mean": -0.034, "standard_error": 0.068, "cells": 127, "mean_from_the_stack_with_no_layer": 0.227}, "r2SCAN": {"vacuum_step_hafnia_less_silica_eV": -0.78, "slab_gap_eV": 3.912, "highest_filled_state_shares": {"Si": 0.0, "O": 0.95, "Hf": 0.04, "Ga": 0.01, "Pr": 0.0}, "lowest_empty_state_shares": {"Si": 0.04, "O": 0.6, "Hf": 0.07, "Ga": 0.27, "Pr": 0.02}, "threshold_shift_V": -0.764, "largest_force_left_eV_per_angstrom": 0.601, "dopants": {"Ga": {"effective_coordination_number": 4.08, "oxygen_bond_angstrom": 1.881, "share_of_its_oxygens_on_Si": 0.19, "share_of_its_oxygens_on_Hf": 0.67}, "Pr": {"effective_coordination_number": 5.32, "oxygen_bond_angstrom": 2.433, "share_of_its_oxygens_on_Si": 0.17, "share_of_its_oxygens_on_Hf": 0.75}}, "Si_O_Si_bridges": 45, "oxygens_on_one_Si": 6, "O_O_bonds": 0}, "structure_from_the_learned_potentials": {"cell_angstrom": [10.5, 10.5, 29.0], "elements": "Si O Si Si Si O O O O Si O O Si O O O O O Si O O Si O O Si Si O Si O Si O O O O Si O O Si O Si O O O Si Si O Si Si Si O Si O O O Si O O O O O O O O Si O O O O O Si O O Hf O Hf O O O O O O Hf O O O Hf Hf O Hf O O Hf Hf Hf O O Hf O Hf O O Hf Hf Hf O Hf O O O Hf O O Hf Hf Hf O O O O O O Hf O O Hf O O O O O O O O O O Hf O O Hf Hf O O O O O O O O Ga O Ga Ga O Ga O Ga O O Pr Pr O O O Ga", "tags": "00001001110001000001110011011001110110111000011011000011100110111100100022121212221221212222211121112112212222112212212112211122222111111211111111111111111111111111", "positions_angstrom": [[8.664, 9.329, 6.408], [10.185, 8.838, 6.348], [7.684, 6.596, 6.262], [7.259, 2.282, 8.688], [7.895, 8.784, 11.798], [2.057, 10.131, 6.33], [5.978, 1.662, 7.894], [2.168, 5.861, 11.376], [1.769, 8.457, 13.351], [2.735, 2.34, 9.305], [9.453, 3.037, 5.415], [3.985, 9.291, 7.805], [4.941, 5.082, 6.435], [10.113, 10.142, 9.84], [10.035, 4.465, 7.664], [1.264, 8.725, 8.393], [8.048, 9.364, 7.929], [1.68, 3.224, 8.461], [7.469, 8.053, 8.728], [3.841, 9.792, 12.732], [3.623, 7.429, 9.884], [2.208, 9.695, 12.438], [6.226, 5.941, 5.918], [8.746, 0.332, 5.798], [5.166, 4.337, 9.379], [3.71, 6.367, 11.144], [8.416, 2.32, 7.572], [9.183, 0.698, 10.667], [4.12, 3.123, 9.476], [5.539, 1.998, 6.348], [4.389, 0.881, 6.078], [10.123, 5.785, 12.41], [0.247, 7.565, 10.529], [7.967, 1.41, 9.866], [3.386, 0.126, 7.119], [2.153, 2.016, 10.779], [0.265, 4.949, 10.024], [2.026, 5.938, 6.282], [8.438, 10.32, 11.816], [5.214, 9.934, 11.83], [6.672, 3.678, 9.328], [6.88, 1.986, 5.425], [7.811, 8.13, 5.66], [4.512, 8.522, 9.106], [0.859, 4.606, 8.578], [10.115, 1.797, 11.396], [1.117, 1.953, 12.044], [1.22, 8.806, 6.772], [0.586, 6.086, 11.118], [4.822, 5.272, 10.66], [9.922, 4.499, 6.035], [8.8, 5.603, 5.64], [1.813, 5.718, 7.883], [5.887, 7.891, 8.587], [9.281, 6.63, 13.541], [1.184, 3.157, 13.091], [5.742, 0.907, 12.266], [4.932, 5.23, 8.038], [3.539, 5.602, 5.816], [1.95, 9.493, 10.851], [1.486, 0.575, 12.873], [0.9, 5.006, 5.519], [4.9, 9.676, 10.263], [0.752, 8.973, 9.891], [7.907, 8.142, 10.292], [8.21, 3.781, 16.046], [4.967, 3.49, 6.124], [1.839, 7.519, 6.029], [10.303, 6.499, 14.821], [8.409, 1.913, 6.001], [7.998, 6.759, 7.876], [3.024, 1.074, 8.362], [6.259, 5.217, 22.059], [7.371, 3.467, 21.769], [4.939, 0.027, 19.484], [10.092, 10.465, 21.571], [3.563, 6.59, 18.045], [7.702, 1.718, 23.583], [6.888, 3.494, 13.28], [4.893, 1.715, 23.535], [10.091, 3.46, 21.567], [3.595, 10.464, 23.158], [3.078, 3.446, 16.083], [2.123, 10.464, 21.766], [7.373, 10.469, 21.77], [3.238, 7.48, 14.321], [1.008, 1.714, 22.048], [5.737, 5.247, 19.959], [1.009, 8.714, 22.051], [2.451, 8.716, 23.581], [2.45, 1.717, 23.574], [8.847, 3.465, 23.156], [1.009, 5.213, 22.049], [2.415, 2.287, 17.624], [8.782, 5.154, 18.988], [10.348, 1.622, 15.754], [6.26, 8.719, 22.057], [5.047, 8.078, 14.862], [10.207, 3.557, 19.358], [8.592, 2.667, 18.326], [4.843, 10.467, 21.575], [5.011, 7.1, 19.378], [4.087, 5.02, 16.788], [8.846, 10.467, 23.158], [7.704, 5.216, 23.585], [2.278, 8.367, 17.981], [10.145, 1.716, 23.528], [4.894, 5.216, 23.534], [2.121, 6.964, 21.767], [6.257, 1.718, 22.058], [10.42, 9.298, 15.498], [1.191, 10.239, 17.919], [3.596, 6.964, 23.159], [3.593, 3.464, 23.158], [10.253, 10.267, 19.38], [10.09, 6.964, 21.567], [4.893, 8.714, 23.531], [3.725, 8.867, 19.289], [2.45, 5.214, 23.58], [0.771, 7.071, 17.652], [6.085, 1.71, 19.972], [8.849, 6.965, 23.159], [7.703, 8.721, 23.585], [0.528, 1.689, 19.856], [4.982, 3.365, 19.481], [5.875, 3.892, 17.727], [4.842, 6.965, 21.574], [10.145, 5.213, 23.524], [4.842, 3.465, 21.576], [2.122, 3.466, 21.763], [10.145, 8.71, 23.527], [7.06, 1.18, 15.153], [0.912, 8.586, 19.859], [6.206, 8.765, 19.897], [3.684, 1.52, 19.014], [7.499, 8.863, 18.04], [0.665, 5.265, 19.938], [7.371, 6.968, 21.774], [8.583, 1.614, 16.532], [9.963, 6.904, 19.284], [5.782, 5.473, 15.614], [5.908, 10.333, 17.762], [8.902, 8.678, 19.594], [3.378, 3.974, 18.501], [4.106, 6.903, 12.591], [8.834, 0.062, 17.854], [8.87, 8.017, 12.821], [2.668, 0.939, 16.102], [7.137, 4.525, 14.712], [0.761, 3.406, 17.652], [6.47, 7.232, 15.696], [7.676, 4.26, 17.811], [6.357, 8.865, 12.309], [6.761, 1.757, 13.446], [7.85, 6.148, 14.18], [10.142, 7.702, 16.227], [7.24, 8.859, 15.985], [2.886, 8.715, 16.134], [5.008, 10.195, 15.672], [1.002, 4.124, 15.069], [8.822, 7.347, 17.458], [6.17, 7.223, 17.76], [2.817, 5.846, 15.341], [1.023, 0.095, 15.986]]}, "structure_after_r2SCAN": {"cell_angstrom": [10.5, 10.5, 29.0], "elements": "Si O Si Si Si O O O O Si O O Si O O O O O Si O O Si O O Si Si O Si O Si O O O O Si O O Si O Si O O O Si Si O Si Si Si O Si O O O Si O O O O O O O O Si O O O O O Si O O Hf O Hf O O O O O O Hf O O O Hf Hf O Hf O O Hf Hf Hf O O Hf O Hf O O Hf Hf Hf O Hf O O O Hf O O Hf Hf Hf O O O O O O Hf O O Hf O O O O O O O O O O Hf O O Hf Hf O O O O O O O O Ga O Ga Ga O Ga O Ga O O Pr Pr O O O Ga", "tags": "00001001110001000001110011011001110110111000011011000011100110111100100022121212221221212222211121112112212222112212212112211122222111111211111111111111111111111111", "positions_angstrom": [[8.664, 9.329, 6.408], [10.185, 8.838, 6.348], [7.684, 6.596, 6.262], [7.259, 2.282, 8.688], [7.871, 8.797, 11.81], [2.057, 10.131, 6.33], [5.978, 1.662, 7.894], [2.22, 5.832, 11.341], [1.691, 8.361, 13.147], [2.742, 2.343, 9.299], [9.453, 3.037, 5.415], [3.985, 9.291, 7.805], [4.941, 5.082, 6.435], [10.027, 10.033, 9.888], [10.035, 4.465, 7.664], [1.264, 8.725, 8.393], [8.048, 9.364, 7.929], [1.68, 3.224, 8.461], [7.469, 8.053, 8.728], [3.8, 9.69, 12.701], [3.596, 7.404, 9.792], [2.18, 9.649, 12.357], [6.226, 5.941, 5.918], [8.746, 0.332, 5.798], [5.181, 4.32, 9.36], [3.744, 6.362, 11.058], [8.416, 2.32, 7.572], [9.179, 0.686, 10.632], [4.138, 3.107, 9.459], [5.539, 1.998, 6.348], [4.389, 0.881, 6.078], [10.121, 5.758, 12.283], [0.289, 7.527, 10.484], [7.943, 1.378, 9.853], [3.386, 0.126, 7.119], [2.172, 2.005, 10.765], [0.286, 4.914, 10.016], [2.026, 5.938, 6.282], [8.32, 10.428, 11.853], [5.178, 9.872, 11.843], [6.694, 3.68, 9.311], [6.88, 1.986, 5.425], [7.811, 8.13, 5.66], [4.512, 8.522, 9.106], [0.859, 4.606, 8.578], [10.131, 1.747, 11.34], [1.129, 1.937, 12.019], [1.22, 8.806, 6.772], [0.64, 6.058, 11.077], [4.861, 5.263, 10.626], [9.922, 4.499, 6.035], [8.8, 5.603, 5.64], [1.813, 5.718, 7.883], [5.887, 7.891, 8.587], [9.318, 6.622, 13.387], [1.096, 3.162, 13.004], [5.701, 0.774, 12.471], [4.932, 5.23, 8.038], [3.539, 5.602, 5.816], [1.967, 9.542, 10.754], [1.496, 0.54, 12.825], [0.9, 5.006, 5.519], [4.919, 9.655, 10.266], [0.752, 8.944, 9.88], [7.887, 8.21, 10.292], [8.645, 3.548, 15.502], [4.967, 3.49, 6.124], [1.839, 7.519, 6.029], [10.377, 6.549, 14.614], [8.409, 1.913, 6.001], [7.998, 6.759, 7.876], [3.024, 1.074, 8.362], [6.429, 4.921, 21.63], [7.541, 3.171, 21.339], [5.048, -0.238, 19.04], [10.262, 10.168, 21.142], [3.7, 6.308, 17.616], [7.872, 1.422, 23.153], [7.381, 3.194, 12.832], [5.063, 1.418, 23.105], [10.261, 3.164, 21.138], [3.765, 10.168, 22.728], [3.143, 3.178, 15.597], [2.293, 10.167, 21.336], [7.542, 10.173, 21.34], [3.202, 7.343, 14.148], [1.177, 1.418, 21.619], [5.897, 4.946, 19.52], [1.179, 8.418, 21.621], [2.621, 8.419, 23.151], [2.62, 1.421, 23.144], [9.017, 3.168, 22.726], [1.179, 4.917, 21.62], [2.559, 1.99, 17.126], [8.939, 4.788, 18.514], [11.119, 1.5, 15.748], [6.43, 8.422, 21.628], [4.959, 7.848, 14.904], [10.404, 3.284, 18.946], [8.954, 2.287, 17.734], [5.013, 10.171, 21.145], [5.166, 6.789, 18.953], [4.209, 4.702, 16.31], [9.016, 10.17, 22.728], [7.874, 4.919, 23.156], [2.371, 8.005, 17.754], [10.315, 1.419, 23.098], [5.063, 4.92, 23.104], [2.291, 6.668, 21.338], [6.427, 1.421, 21.629], [10.31, 9.5, 15.388], [1.484, 9.987, 17.649], [3.766, 6.667, 22.73], [3.763, 3.168, 22.728], [10.451, 9.982, 19.008], [10.26, 6.667, 21.138], [5.063, 8.418, 23.101], [3.897, 8.552, 18.935], [2.62, 4.918, 23.15], [0.805, 6.822, 17.277], [6.264, 1.389, 19.546], [9.019, 6.668, 22.729], [7.873, 8.424, 23.155], [0.702, 1.406, 19.431], [5.206, 3.056, 19.011], [6.157, 3.501, 17.274], [5.012, 6.669, 21.145], [10.315, 4.916, 23.094], [5.012, 3.168, 21.146], [2.292, 3.17, 21.333], [10.315, 8.414, 23.097], [7.673, 0.843, 14.698], [1.083, 8.262, 19.462], [6.369, 8.457, 19.47], [3.843, 1.273, 18.581], [7.627, 8.595, 17.708], [0.809, 5.016, 19.544], [7.541, 6.672, 21.345], [9.19, 1.089, 16.079], [10.033, 6.572, 18.894], [5.935, 5.106, 15.163], [6.089, 10.066, 17.363], [9.065, 8.385, 19.241], [3.622, 3.661, 17.991], [4.21, 7.001, 12.423], [9.022, -0.265, 17.55], [8.928, 8.066, 12.748], [3.242, 0.524, 15.81], [7.399, 4.254, 14.274], [1.049, 3.395, 17.358], [6.536, 6.938, 15.373], [7.962, 3.816, 17.252], [6.348, 8.82, 12.358], [7.342, 1.43, 12.99], [7.902, 6.028, 13.904], [10.173, 7.774, 15.965], [7.394, 8.565, 15.582], [2.482, 8.452, 15.762], [5.51, 10.096, 15.166], [0.945, 4.114, 15.035], [8.892, 7.085, 17.104], [6.321, 6.915, 17.351], [2.87, 5.625, 15.011], [1.557, -0.346, 15.705]]}, "notes_on_the_results": {"known_limit": "Where our DFT code holds a lanthanide's 4f shell in the core, it uses pslibrary's PAW files with an added f projector. That projector was set by agreement with VASP, so a repeat in VASP isn't wholly independent. "}, "run_times": ["melt and quench of 2 cells with the learned potential PET-MAD, 64 runs (164 atoms): 2,189 to 5,315 s each on 4 vCPUs (AMD EPYC, Intel Xeon).", "r²SCAN relaxation in our DFT code, 127 runs (164 atoms): 112 to 1,288 s each on 16 vCPUs (AMD EPYC, Intel Xeon).", "HSE06 single point in our DFT code, 4 runs (164 atoms): 423 to 804 s each on 16 vCPUs (AMD EPYC, Intel Xeon).", "r²SCAN relaxation in our DFT code (164 atoms): 599 s on 16 vCPUs (AMD EPYC)."]}